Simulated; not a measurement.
{"material": "amorphous As₂₀Te₅₃S₂₇", "nominal_atomic_percent": {"As": 20.0, "S": 27.0, "Te": 53.0}, "how_its_cells_were_made": "A learned potential (a NEP) cooled 6 melts of about 100 atoms (starting temperature 1200 K) at 0.7 K/ps, under 0.3 GPa, and another, PET-MAD, annealed them. VASP, in r²SCAN+rVV10 without spin, then relaxed each glass's atoms and volume at 0 K. The melts were cooled under a load, which was chosen to bring six trial glasses near their measured densities. So fast a quench leaves more disorder than a real glass has, and the composition may really crystallise or unmix.", "cell": "Number 2 of 6. One cell's values scatter about the glass's.", "atoms_in_the_cell": {"As": 20, "S": 27, "Te": 53}, "structure": {"method": "A learned potential's quench, last relaxed in r²SCAN+rVV10 by our DFT code.", "cubic_cell_side_angstrom": 14.675, "positions_angstrom": {"As": [[2.3, 3.19, 9.33], [6.49, 7.23, 8.19], [1.75, 13.02, 13.79], [13.06, 6.98, 6.66], [3.03, 6.53, 8.9], [4.32, 1.95, 7.23], [0.61, 7.87, 1.47], [13.34, 10.19, 5.47], [11.13, 10.26, 0.49], [2.9, 7.15, 3.68], [4.09, 2.07, 3.77], [4.75, 9.79, 2.96], [7.26, 13.2, 3.32], [10.13, 11.11, 3.78], [12.67, 12.72, 12.48], [9.36, 1.01, 10.03], [11.56, 1.42, 12.52], [6.03, 13.82, 6.69], [3.23, 0.93, 0.72], [11.71, 6.98, 1.82]], "S": [[9.02, 12.9, 4.72], [5.38, 13.13, 4.57], [5.41, 8.34, 9.79], [12.35, 6.62, 14.33], [9.79, 0.1, 12.1], [4.75, 7.58, 2.31], [1.19, 0.48, 14.51], [2.67, 2.69, 2.04], [1.73, 9.09, 3.0], [4.63, 6.51, 7.2], [0.38, 7.57, 5.91], [13.36, 8.33, 2.61], [4.6, 9.35, 5.14], [6.24, 1.49, 6.16], [12.67, 14.6, 13.76], [1.82, 4.91, 7.91], [12.08, 11.93, 4.61], [1.49, 5.91, 2.32], [2.67, 1.86, 5.48], [7.01, 10.15, 2.61], [3.94, 4.09, 10.49], [11.7, 8.66, 5.67], [10.23, 12.0, 1.65], [7.41, 0.07, 9.67], [10.08, 8.57, 1.58], [13.52, 1.19, 1.89], [4.09, 14.39, 7.69]], "Te": [[9.78, 1.62, 6.58], [5.87, 2.15, 10.12], [14.59, 13.15, 10.77], [9.66, 10.03, 7.77], [0.19, 3.99, 4.68], [9.73, 10.59, 12.91], [1.27, 8.43, 8.2], [10.87, 13.91, 8.67], [11.25, 5.17, 11.19], [6.12, 13.3, 14.36], [7.96, 7.48, 4.41], [4.84, 4.59, 4.2], [5.68, 4.32, 1.57], [0.57, 13.06, 7.14], [13.09, 0.59, 9.76], [13.47, 11.09, 7.99], [0.31, 0.33, 3.6], [7.27, 9.14, 11.21], [2.7, 12.18, 1.44], [12.39, 5.14, 4.83], [4.46, 11.19, 7.75], [10.68, 7.61, 9.81], [2.37, 11.54, 5.8], [1.5, 3.79, 13.43], [10.75, 2.91, 0.13], [4.02, 2.53, 13.35], [8.67, 4.25, 11.58], [8.13, 0.44, 0.25], [5.81, 6.14, 12.92], [3.51, 12.28, 10.15], [9.41, 5.87, 6.1], [7.34, 1.14, 2.82], [13.12, 4.38, 0.15], [6.86, 10.65, 0.23], [14.67, 3.45, 10.92], [1.29, 9.3, 11.07], [0.42, 12.31, 2.97], [11.44, 2.01, 3.02], [3.97, 0.29, 11.66], [12.59, 3.77, 8.61], [14.22, 2.32, 6.83], [3.63, 10.3, 12.13], [7.17, 9.44, 6.33], [3.46, 7.37, 14.02], [8.2, 5.35, 1.71], [8.03, 11.3, 9.65], [1.6, 6.57, 12.16], [7.78, 7.33, 14.35], [12.13, 0.68, 5.44], [11.84, 9.49, 11.39], [8.82, 3.47, 4.66], [7.71, 4.17, 8.99], [14.27, 11.51, 14.16]]}}, "density": {"method": "The volume that VASP's r²SCAN+rVV10 gave after the learned potential's quench.", "known_error": "It was about 4% under the measured density in 32 chalcogenide glasses and films.", "g_per_cm3": 4.8}, "thermal_conductivity": {"method": "Calculated by the harmonic theory of Allen and Feldman, in r²SCAN+rVV10 without spin, by our plane-wave PAW DFT code. That relaxed the cell's atoms again at its volume, to 0.003 eV/Å, and found its force constants by perturbation theory, at 300 eV and Γ. They were interpolated to 4×4×4 wavevectors, with the long-ranged forces of the Born charges. A mode's diffusivity sums its couplings to the others by the heat flux, and we gave that sum's delta function a Gaussian's standard deviation of 0.35 meV, which is four spacings of the lower half of the modes. The modes have Bose–Einstein statistics, and the structure is frozen at every temperature. Anharmonicity, the long free paths of sound waves, any electrons' heat and a film's interfaces are left out.", "known_error": "It usually reads low, and it failed its check on changes. For about 35 chalcogenide glasses and films at room temperature, it gave a median of about 0.75 of the measured value, and 0.6 to 1.15 for eight in ten. Most bulk selenides read about 0.7, as did Ge₂Sb₂Te₅, the best-measured film, while one laboratory's films and two Te-rich glasses mostly read high. It followed the changes among bulk Ge–Ga–Se glasses, but among like tellurides it did worse than assuming none. Other temperatures are unchecked, and many such glasses soften or crystallise below 600 K.", "at_300_k_w_per_m_k": 0.141, "along_x_y_and_z_at_300_k_w_per_m_k": [0.141, 0.136, 0.147], "by_temperature_w_per_m_k": {"100 K": 0.131, "150 K": 0.137, "200 K": 0.139, "250 K": 0.141, "300 K": 0.141, "400 K": 0.142, "500 K": 0.142, "600 K": 0.143}}, "dielectric_response": {"method": "Perturbation theory in r²SCAN+rVV10 by our DFT code, on one shifted k-point, with the ions' part from the harmonic modes at Γ. One soft mode can dominate that part in a cell.", "known_error": "These weren't checked against measurements, and defect levels in a quenched cell's gap can inflate them. In 99 chalcogenide cells the electronic constant was a median 6% above that of a method in VASP, and the static one 9%. In this cell, the program warned that the k-points may be too few for this response.", "electronic_dielectric_constant": 13.8, "static_dielectric_constant": 24.9, "mean_born_charges_e": {"As": 2.28, "S": -1.85, "Te": 0.08}}, "run_times": ["r²SCAN+rVV10 relaxation, perturbation theory with a field and Allen–Feldman sums in our DFT code (100 atoms): 1,391 s on 16 vCPUs (Intel Xeon)."]}